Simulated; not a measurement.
{"formula": "K2GeF6", "space_group": "P-3m1", "property": "Seebeck coefficient against doping and temperature", "of": {"carriers": "holes"}, "method": {"name": "Boltzmann equation at a constant relaxation time, on HSE06's bands with spin–orbit coupling, as our own script fitted them to its levels and r²SCAN's", "program": "The DFT code and BoltzTraP2 26.3.1", "known_error": "In our only tests with gaps over 1 eV in r²SCAN, on three oxides and TiCoSb, whose gaps reach 2.2 eV, it fell short of all 14 measured coefficients, typically by a third."}, "notes": ["BoltzTraP2 interpolated the bands from 66 k-points that symmetry leaves distinct, and misses further points near the edges by about 1 meV.", "Each mass is that of one parabolic band with as many holes and the same conductivity or Seebeck coefficient.", "The values without an axis are for grains of all orientations side by side.", "While one sign of carrier conducts, the coefficient depends on how the relaxation time changes with energy, and not on its length. The second set of values has scattering in proportion to the density of states, which in doped crystals missed measurements by more, nearly always falling short, and sometimes had the wrong sign.", "Doping only moves the Fermi level in the static crystal's bands, which is crude at 10²¹ per cm³. Phonon drag and polarons are left out, and whether the crystal can be so doped or so heated isn't calculated.", "The remaining notes are on the crystal's structure and ground state.", "The gap of a halide in r²SCAN is typically 25 to 35% too narrow, by our tests."], "caution": "Some of these results are doubtful; see the notes after them.", "values": {"net_doping_per_cm3": [1e+18, 1e+19, 1e+20, 1e+21], "seebeck_coefficient_microvolt_per_K": {"300 K": [887, 689, 490, 292], "600 K": [920, 722, 524, 324], "900 K": [942, 744, 545, 346]}, "seebeck_coefficient_with_scattering_by_density_of_states_microvolt_per_K": {"300 K": [888, 690, 492, 299], "600 K": [936, 738, 539, 340], "900 K": [970, 772, 573, 375]}, "seebeck_coefficient_by_axis_microvolt_per_K": {"a": {"300 K": [898, 700, 501, 302], "600 K": [920, 722, 523, 323], "900 K": [928, 730, 531, 331]}, "c": {"300 K": [837, 639, 440, 242], "600 K": [923, 726, 528, 332], "900 K": [1014, 816, 618, 422]}}, "conductivity_over_relaxation_time_1e18_per_ohm_m_s": {"300 K": [0.0019, 0.019, 0.19, 1.9], "600 K": [0.0015, 0.015, 0.15, 1.5], "900 K": [0.0013, 0.013, 0.13, 1.3]}, "conductivity_over_relaxation_time_by_axis_1e18_per_ohm_m_s": {"a": {"300 K": [0.0023, 0.023, 0.23, 2.3], "600 K": [0.002, 0.02, 0.2, 2.0], "900 K": [0.0016, 0.016, 0.16, 1.6]}, "c": {"300 K": [0.001, 0.01, 0.1, 0.94], "600 K": [0.00064, 0.0064, 0.064, 0.62], "900 K": [0.00065, 0.0065, 0.065, 0.64]}}, "fermi_level_below_the_valence_band_top_eV": {"300 K": [-0.21, -0.15, -0.09, -0.03], "600 K": [-0.46, -0.35, -0.23, -0.1], "900 K": [-0.73, -0.55, -0.37, -0.19]}, "conductivity_mass_in_electron_masses": {"300 K": [15, 15, 15, 15], "600 K": [18, 18, 18, 19], "900 K": [22, 22, 22, 22]}, "seebeck_mass_in_electron_masses": {"300 K": [21, 21, 21, 21], "600 K": [14, 14, 14, 13], "900 K": [11, 11, 11, 11]}, "highest_power_factor_over_relaxation_time_1e10_W_per_m_K2_s": {"300 K": 16, "600 K": 16, "900 K": 15}, "doping_at_that_power_factor_per_cm3": {"300 K": 1e+21, "600 K": 1e+21, "900 K": 1e+21}, "seebeck_coefficient_at_that_power_factor_microvolt_per_K": {"300 K": 292, "600 K": 324, "900 K": 346}, "gap_of_these_bands_eV": 8.74}, "structure": {"cell": {"a": 5.61, "c": 4.614}, "sites": [["K", "2d", "1/3", "2/3", 0.2991], ["Ge", "1a", 0, 0, 0], ["F", "6i", 0.1539, 0.8461, 0.7805]], "relaxed_in": "r²SCAN", "starting_structure": "a measured one from the Crystallography Open Database"}, "ground_state": {"method": "r²SCAN", "program": "dft", "energy_above_hull_meV_per_atom": 0, "magnetic_order": "none"}, "notes_on_the_results": {"notes": ["The holes are so heavy that they may hop rather than move in bands, which the calculation assumes.", "The bands are r²SCAN's, corrected by a fit to HSE06's own levels at 50 k-points. Near the edges the fit misses a point that is left out of it by about 3 meV, on average.", "The bands have a gap of 8.74 eV, against a gap of 7.27 eV in r²SCAN with spin–orbit coupling.", "Within 0.3 eV of their top, the valence bands have maxima at A (one valley), at Γ (one valley, 0.02 eV lower), at Γ (one valley, 0.06 eV lower) and at M (one valley, 0.28 eV lower). Valleys with a barrier of under 15 meV between them count as one.", "The highest power factor is sought among the dopings of 10¹⁷ to 10²¹ per cm³ that give the coefficient the carriers' own sign, and leave the Fermi level within 0.5 eV of the gap. At 300, 600 and 900 K it is still rising at one of those limits."]}, "run_times": {"this_property": ["r²SCAN+SOC single point with band energies, 2 runs (9 atoms, 80 k-points, bands at 51 k-points): 7 to 10 s each on 16 vCPUs (AMD EPYC).", "r²SCAN+SOC single point with band energies, 2 runs (9 atoms, 80 k-points): 10 s (bands at 4 k-points) and 20 s (bands at 12 k-points) on 4 vCPUs (Intel Xeon).", "Gaussian-process model of a hybrid's correction to the bands, 3 runs: 1 to 2 s each on 4 vCPUs (Intel Xeon), summing to 5 s.", "HSE06+SOC single point with band energies, 2 runs (9 atoms, 48 k-points, light settings): 57 s (bands at 21 k-points) and 67 s (bands at 17 k-points) on 16 vCPUs (AMD EPYC).", "BoltzTraP2, band interpolation and Boltzmann transport (9 atoms, 12 bands, 66 irreducible k-points): 6 s on 4 vCPUs (Intel Xeon).", "BoltzTraP2, band interpolation and search for valleys (9 atoms, 12 bands, 66 irreducible k-points): 2 s on 4 vCPUs (Intel Xeon).", "Together these used 40 vCPU-minutes."]}}